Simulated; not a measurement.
{"formula": "Ag3CuS2", "space_group": "R-3m", "property": "band gap", "method": {"name": "HSE06, without phonons or spin–orbit coupling, but for the values that name the coupling", "program": "dft", "known_error": "In our tests on 80 compounds of Cu or Ag, HSE06 missed the measured gap by 0.35 eV on average, and was usually too narrow."}, "caution": "The crystal's structure or ground state is in some doubt; see the notes after the results.", "values": {"band_gap_eV": 2.52, "gap_type": "direct", "valence_top_at": "Γ", "conduction_bottom_at": "Γ", "least_direct_gap_eV": 2.52, "band_gap_with_spin_orbit_eV": 2.47}, "measured": ["Measured on Ag3CuS2 (room-temperature tetragonal, I41/amd): band gap 1.05 eV (powder, 300 K, diffuse reflectance).", "Measured on Ag3CuS2 (jalpaite, I41/amd): band gap 1.05 eV (298 K, direct).", "Measured on Ag3CuS2 (tetragonal, I41/amd): band gap 1.05 eV (298 K, direct, approximate value).", "Measured on Ag3CuS2 (jalpaite, I41/amd): optical gap 1.05 eV (optical reflectance).", "Measured on Ag3CuS2 (I41/amd): optical gap 1.05 eV (at room temperature, by diffuse reflectance, on a powder)."], "structure": {"cell": {"a": 7.839, "c": 8.024}, "sites": [["Ag", "9d", 0.5, 0, 0.5], ["Cu", "3b", 0, 0, 0.5], ["S", "6c", 0, 0, 0.2387]], "relaxed_in": "r²SCAN+rVV10", "starting_structure": "a calculated one from the Alexandria database"}, "ground_state": {"method": "r²SCAN+rVV10", "program": "dft", "energy_above_hull_meV_per_atom": 114, "band_gap_eV": 1.68, "magnetic_order": "none"}, "notes_on_the_results": {"notes": ["The gap with spin–orbit coupling is HSE06's, less the 0.05 eV that the coupling takes from the gap in r²SCAN on this structure.", "The remaining notes are on the crystal's structure and ground state.", "Another structure of this formula, one from the Materials Project in space group I4_1/a, lies 95 meV per atom below the crystal."]}, "run_times": {"this_property": ["HSE06 single point with band energies (6 atoms, 80 k-points, bands at 3 k-points): 15 s on 16 vCPUs (AMD EPYC).", "r²SCAN single point, 2 runs (6 atoms): 6 s (80 k-points) and 8 s (7×7×7 k-mesh) on 4 vCPUs (AMD EPYC).", "r²SCAN single point with band energies, 2 runs (6 atoms, 80 k-points): 5 s (bands at 3 k-points) and 9 s (bands at 69 k-points) on 4 vCPUs (AMD EPYC).", "r²SCAN+SOC single point with band energies (6 atoms, 80 k-points, with a search for the band edges over many further k-points): 7 s on 16 vCPUs (AMD EPYC).", "Together these used 7.7 vCPU-minutes.", "Of these, the runs added for a study of the band edges with spin–orbit coupling (methods run: r²SCAN, r²SCAN+SOC) used 3.7 vCPU-minutes.", "A calculation may also rest on runs that weren't added for it."]}}